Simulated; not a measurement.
{"formula": "Ag2BiScS4", "space_group": "P2/m", "property": "Seebeck coefficient against doping and temperature", "of": {"carriers": "holes"}, "method": {"name": "Boltzmann equation at a constant relaxation time, on r²SCAN's bands with spin–orbit coupling", "program": "The DFT code and BoltzTraP2 26.3.1", "known_error": "In our tests on 18 doped crystals with gaps under 1 eV in r²SCAN, it missed 76 measured coefficients by 24 μV/K in the median, and nine in ten by under 100."}, "notes": ["BoltzTraP2 interpolated the bands from 593 k-points that symmetry leaves distinct, and misses further points near the edges by about 1 meV.", "Each mass is that of one parabolic band with as many holes and the same conductivity or Seebeck coefficient. Those are of the holes alone, and count the undoped crystal's own among them.", "The values without an axis are for grains of all orientations side by side. In so low a symmetry the axes are the conductivity's principal ones, which are found anew at each doping and temperature.", "While one sign of carrier conducts, the coefficient depends on how the relaxation time changes with energy, and not on its length. The second set of values has scattering in proportion to the density of states, which in doped crystals missed measurements by more, nearly always falling short, and sometimes had the wrong sign.", "Doping only moves the Fermi level in the static crystal's bands, which is crude at 10²¹ per cm³. Phonon drag and polarons are left out, and whether the crystal can be so doped or so heated isn't calculated.", "The remaining notes are on the crystal's structure and ground state.", "r²SCAN puts Cu's and Ag's filled d levels too high, so such a compound's gap is typically 0.6 to 1.1 eV too narrow, and can close.", "With spin–orbit coupling a gap in r²SCAN is usually too narrow, so it needn't be nearer the real one than the gap without."], "caution": "Some of these results are doubtful; see the notes after them.", "structure": {"cell": {"a": 6.721, "b": 3.889, "c": 6.847, "beta": 110.7}, "sites": [["Ag", "1a", 0, 0, 0], ["Ag", "1f", 0, 0.5, 0.5], ["Bi", "1e", 0.5, 0.5, 0], ["Sc", "1g", 0.5, 0, 0.5], ["S", "2m", 0.2563, 0, 0.7275], ["S", "2n", 0.2668, 0.5, 0.2661]], "relaxed_in": "r²SCAN", "starting_structure": "a calculated one from the Alexandria database"}, "values": {"net_doping_per_cm3": [1e+18, 1e+19, 1e+20, 1e+21], "seebeck_coefficient_microvolt_per_K": {"300 K": [370, 190, 112, 52], "600 K": [541, 352, 210, 88], "900 K": [507, 449, 272, 114]}, "seebeck_coefficient_with_scattering_by_density_of_states_microvolt_per_K": {"300 K": [301, 123, -4, 39], "600 K": [407, 215, 59, 53], "900 K": [440, 296, 124, 62]}, "seebeck_coefficient_by_axis_microvolt_per_K": {"best conducting": {"300 K": [368, 186, 82, 50], "600 K": [508, 317, 172, 84], "900 K": [516, 415, 243, 109]}, "second": {"300 K": [376, 200, 154, 55], "600 K": [589, 400, 274, 95], "900 K": [462, 503, 314, 122]}, "third": {"300 K": [376, 204, 187, 50], "600 K": [624, 435, 244, 86], "900 K": [537, 479, 292, 112]}}, "conductivity_over_relaxation_time_1e18_per_ohm_m_s": {"300 K": [0.11, 1.1, 9.0, 69], "600 K": [0.092, 0.91, 8.2, 66], "900 K": [0.1, 0.78, 7.4, 61]}, "conductivity_over_relaxation_time_by_axis_1e18_per_ohm_m_s": {"best conducting": {"300 K": [0.25, 2.4, 18, 89], "600 K": [0.18, 1.8, 14, 86], "900 K": [0.17, 1.3, 11, 81]}, "second": {"300 K": [0.046, 0.45, 4.9, 67], "600 K": [0.049, 0.5, 5.4, 63], "900 K": [0.076, 0.55, 5.7, 59]}, "third": {"300 K": [0.036, 0.35, 4.3, 51], "600 K": [0.045, 0.46, 5.2, 48], "900 K": [0.066, 0.51, 5.1, 45]}}, "undoped_seebeck_coefficient_microvolt_per_K": {"600 K": 204, "900 K": 191}, "undoped_seebeck_coefficient_with_scattering_by_density_of_states_microvolt_per_K": {"600 K": 524, "900 K": 365}, "undoped_seebeck_coefficient_by_axis_microvolt_per_K": {"best conducting": {"600 K": 436, "900 K": 299}, "second": {"600 K": -260, "900 K": -5}, "third": {"600 K": 215, "900 K": 226}}, "undoped_conductivity_over_relaxation_time_1e18_per_ohm_m_s": {"600 K": 0.0016, "900 K": 0.06}, "undoped_conductivity_over_relaxation_time_by_axis_1e18_per_ohm_m_s": {"best conducting": {"600 K": 0.0027, "900 K": 0.087}, "second": {"600 K": 0.0014, "900 K": 0.054}, "third": {"600 K": 0.00088, "900 K": 0.038}}, "undoped_carriers_of_each_sign_per_cm3": {"600 K": 1.1e+16, "900 K": 5e+17}, "fermi_level_below_the_valence_band_top_eV": {"300 K": [-0.04, 0.03, 0.16, 0.33], "600 K": [-0.16, -0.04, 0.11, 0.32], "900 K": [-0.31, -0.15, 0.05, 0.3]}, "conductivity_mass_in_electron_masses": {"300 K": [0.26, 0.26, 0.31, 0.41], "600 K": [0.3, 0.31, 0.34, 0.43], "900 K": [0.36, 0.36, 0.38, 0.46]}, "seebeck_mass_in_electron_masses": {"300 K": [0.38, 0.41, 0.89, 1.7], "600 K": [0.72, 0.77, 1.1, 1.6], "900 K": [1.1, 1.1, 1.3, 1.4]}, "highest_power_factor_over_relaxation_time_1e10_W_per_m_K2_s": {"300 K": 25, "600 K": 60, "900 K": 88}, "doping_at_that_power_factor_per_cm3": {"300 K": 5e+20, "600 K": 5e+20, "900 K": 6e+20}, "seebeck_coefficient_at_that_power_factor_microvolt_per_K": {"300 K": 83, "600 K": 128, "900 K": 154}, "with_a_coefficient_of_at_least_100_microvolt_per_K": {"highest_power_factor_over_relaxation_time_1e10_W_per_m_K2_s": {"300 K": 22}, "doping_at_that_power_factor_per_cm3": {"300 K": 3e+20}, "seebeck_coefficient_at_that_power_factor_microvolt_per_K": {"300 K": 101}}, "gap_of_these_bands_eV": 0.84}, "ground_state": {"method": "r²SCAN", "program": "dft", "energy_above_hull_meV_per_atom": 39, "magnetic_order": "none"}, "notes_on_the_results": {"notes": ["The undoped crystal's own electrons and holes change the coefficient by 10 μV/K or more up to 10¹⁸ per cm³ at 900 K, and the second set's often at heavier doping and lower temperature too. Those values hang on the gap, and on giving electrons and holes the same relaxation time. r²SCAN usually makes a gap too narrow. HSE06 gives these bands a gap of 1.15 eV.", "The bands have a gap of 0.84 eV, against a gap of 1.12 eV without spin–orbit coupling.", "Within 0.3 eV of their top, the valence bands have maxima at the zone-boundary point k = (0, 0.5, 0) (one valley), at a point near k = (0.25, 0.19, 0.27) (4 valleys, 0.18 eV lower) and at the zone-boundary point k = (0.5, 0, −0.5) (one valley, 0.25 eV lower). Here k is in the reciprocal axes of the conventional cell. Valleys with a barrier of under 15 meV between them count as one.", "The undoped values hang on the gap, and the coefficient above all on the assumption that electrons and holes have the same relaxation time. At 600 K they hold only for a perfect crystal, since a real one's defects can outnumber so few carriers. At 300 K the gap is too wide for the sums to give them.", "The highest power factor is sought among the dopings of 10¹⁷ to 10²¹ per cm³ that give the coefficient the carriers' own sign, and leave the Fermi level within 0.5 eV of the gap. At 300 K its coefficient is under 100 μV/K in size, so the carriers' own conduction of heat would leave a poor thermoelectric."]}, "run_times": {"this_property": ["r²SCAN+SOC single point with band energies, 3 runs (8 atoms, 54 k-points): from 18 s (bands at 260 k-points) to 62 s (bands at 301 k-points) on 16 vCPUs, summing to 1.7 min.", "BoltzTraP2, band interpolation and Boltzmann transport (8 atoms, 7 bands, 593 irreducible k-points): 5 s on 4 vCPUs (Intel Xeon).", "BoltzTraP2, band interpolation and search for valleys (8 atoms, 7 bands, 593 irreducible k-points): 4 s on 4 vCPUs (Intel Xeon).", "Together these used 28 vCPU-minutes."]}}